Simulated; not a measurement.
{"series": "Core levels after adsorption of GaCl3 on Ru(0001)", "what_changes": "how the surface is ended", "about": "These values are gathered from the members' own records, and the series may have further members that aren't given here. A pair of members is compared in the methods that have both. The methods disagree on it if two put it in opposite orders, each by more than any stated margin, and it's otherwise too close to tell if one is within that margin. Signs are counted likewise. A percentage is null where the mean size is within the margin. Agreement between methods doesn't show that they're right.", "quantities": [{"quantity": "Ga 2p3/2 binding energy from the Fermi level, in eV", "methods_and_checks": ["Plane-wave PAW DFT in VASP 6.6.1, as the difference of total energies with and without a core hole, corrected on a surface for the hole's periodic images. Each functional takes the same structure, which r²SCAN+rVV10 in our DFT code relaxed, mostly from a learned potential's proposal. Each element's binding energies are tied to one measured line, so the functionals' agreement on their size shows little, and it's their changes between members that test them. The runs have a frozen core, and on our test molecules r²SCAN's 2p shifts of Al, Si, P and S were on average 6 to 7% larger than all-electron PySCF's, by up to 0.6 eV, and some metals' were off by as large a share or more. A small shift whose initial- and final-state parts nearly cancel can be off by a larger one. A member with unlike atoms of an element gives the sort that its note names. Unless the quantity names an element, that atom can be of another element from one member to the next, as the one that binds comes first. Outside metals each face has its own zero, its vacuum level, so a change of binding energy between faces includes that of their potentials, and spectra wouldn't show it as it stands. Members can differ in their site and coverage, and their own records have the known errors."], "members": [{"member": "bare Ru(0001)", "note": "2p3/2 of Ga in GaCl3, bonded to 3 Cl, and to 3 Ru of the surface; its sort is unchecked against measurements", "r²SCAN": 1117.42, "RPBE": 1117.28, "PBEsol": 1117.23}, {"member": "Ru(0001), with a full layer of H in fcc hollows", "note": "2p3/2 of Ga in GaCl3, bonded to 3 Cl, and to Ru of the surface; its sort is unchecked against measurements", "r²SCAN": 1116.81, "RPBE": 1116.72, "PBEsol": 1116.67}, {"member": "Ru(0001), with a quarter layer of O in hcp hollows (2×2)", "note": "2p3/2 of Ga in GaCl3, bonded to 3 Cl, and to O of the surface; its sort is unchecked against measurements", "r²SCAN": 1117.92, "RPBE": 1117.76, "PBEsol": 1117.66}], "agreement": {"margin": 0.1, "all methods": {"on_each_member's_sign": {"agree": 3, "disagree": 0}, "on_each_pair's_order": {"agree": 3, "disagree": 0}}, "RPBE against r²SCAN": {"on_each_member's_sign": {"agree": 3, "disagree": 0}, "on_each_pair's_order": {"agree": 3, "disagree": 0}, "mean_difference": -0.13, "mean_absolute_difference_as_percent_of_the_mean_size": 0.0, "mean_absolute_difference_in_changes_between_members_as_percent_of_their_mean_size": 6.3}, "PBEsol against r²SCAN": {"on_each_member's_sign": {"agree": 3, "disagree": 0}, "on_each_pair's_order": {"agree": 3, "disagree": 0}, "mean_difference": -0.197, "mean_absolute_difference_as_percent_of_the_mean_size": 0.0, "mean_absolute_difference_in_changes_between_members_as_percent_of_their_mean_size": 10.8}}}, {"quantity": "Cl 2p3/2 binding energy from the Fermi level, in eV", "methods_and_checks": ["Plane-wave PAW DFT in VASP 6.6.1, as the difference of total energies with and without a core hole, corrected on a surface for the hole's periodic images. Each functional takes the same structure, which r²SCAN+rVV10 in our DFT code relaxed, mostly from a learned potential's proposal. Each element's binding energies are tied to one measured line, so the functionals' agreement on their size shows little, and it's their changes between members that test them. The runs have a frozen core, and on our test molecules r²SCAN's 2p shifts of Al, Si, P and S were on average 6 to 7% larger than all-electron PySCF's, by up to 0.6 eV, and some metals' were off by as large a share or more. A small shift whose initial- and final-state parts nearly cancel can be off by a larger one. A member with unlike atoms of an element gives the sort that its note names. Unless the quantity names an element, that atom can be of another element from one member to the next, as the one that binds comes first. Outside metals each face has its own zero, its vacuum level, so a change of binding energy between faces includes that of their potentials, and spectra wouldn't show it as it stands. Members can differ in their site and coverage, and their own records have the known errors."], "members": [{"member": "bare Ru(0001)", "note": "2p3/2 of Cl in GaCl3, bonded to Ga, and to Ru of the surface; its sort is unchecked against measurements", "r²SCAN": 198.64, "RPBE": 198.62, "PBEsol": 198.62}, {"member": "Ru(0001), with a full layer of H in fcc hollows", "note": "2p3/2 of Cl in GaCl3, bonded to Ga; its sort is unchecked against measurements", "r²SCAN": 197.57, "RPBE": 197.62, "PBEsol": 197.63}, {"member": "Ru(0001), with a quarter layer of O in hcp hollows (2×2)", "note": "2p3/2 of Cl in GaCl3, bonded to Ga, and to Ru of the surface; its sort is unchecked against measurements", "r²SCAN": 198.78, "RPBE": 198.81, "PBEsol": 198.8}], "agreement": {"margin": 0.1, "all methods": {"on_each_member's_sign": {"agree": 3, "disagree": 0}, "on_each_pair's_order": {"agree": 3, "disagree": 0}}, "RPBE against r²SCAN": {"on_each_member's_sign": {"agree": 3, "disagree": 0}, "on_each_pair's_order": {"agree": 3, "disagree": 0}, "mean_difference": 0.02, "mean_absolute_difference_as_percent_of_the_mean_size": 0.0, "mean_absolute_difference_in_changes_between_members_as_percent_of_their_mean_size": 5.8}, "PBEsol against r²SCAN": {"on_each_member's_sign": {"agree": 3, "disagree": 0}, "on_each_pair's_order": {"agree": 3, "disagree": 0}, "mean_difference": 0.02, "mean_absolute_difference_as_percent_of_the_mean_size": 0.0, "mean_absolute_difference_in_changes_between_members_as_percent_of_their_mean_size": 6.6}}}, {"quantity": "shift from the substrate's own line, of a surface atom that the species has changed, in eV", "methods_and_checks": ["Plane-wave PAW DFT in VASP 6.6.1, as the difference of total energies with and without a core hole, corrected on a surface for the hole's periodic images. Each functional takes the same structure, which r²SCAN+rVV10 in our DFT code relaxed, mostly from a learned potential's proposal. Each element's binding energies are tied to one measured line, so the functionals' agreement on their size shows little, and it's their changes between members that test them. The runs have a frozen core, and on our test molecules r²SCAN's 2p shifts of Al, Si, P and S were on average 6 to 7% larger than all-electron PySCF's, by up to 0.6 eV, and some metals' were off by as large a share or more. A small shift whose initial- and final-state parts nearly cancel can be off by a larger one. A member with unlike atoms of an element gives the sort that its note names. Unless the quantity names an element, that atom can be of another element from one member to the next, as the one that binds comes first. Outside metals each face has its own zero, its vacuum level, so a change of binding energy between faces includes that of their potentials, and spectra wouldn't show it as it stands. Members can differ in their site and coverage, and their own records have the known errors."], "members": [{"member": "bare Ru(0001)", "note": "3d5/2 of surface Ru bonded to 9 Ru, and to Ga and Cl of the species; its sort is unchecked against measurements", "r²SCAN": -0.33, "RPBE": -0.32, "PBEsol": -0.3}, {"member": "Ru(0001), with a full layer of H in fcc hollows", "note": "3d5/2 of surface Ru bonded to 3 H and 9 Ru, and to Ga of the species; its sort is unchecked against measurements", "r²SCAN": -0.23, "RPBE": -0.22, "PBEsol": -0.25}, {"member": "Ru(0001), with a quarter layer of O in hcp hollows (2×2)", "note": "3d5/2 of surface Ru bonded to 9 Ru, and to Cl of the species; its sort is unchecked against measurements", "r²SCAN": -0.34, "RPBE": -0.31, "PBEsol": -0.28}], "agreement": {"margin": 0.1, "all methods": {"on_each_member's_sign": {"agree": 3, "disagree": 0}, "on_each_pair's_order": {"agree": 0, "disagree": 0, "too_close_to_tell": 3}}, "RPBE against r²SCAN": {"on_each_member's_sign": {"agree": 3, "disagree": 0}, "on_each_pair's_order": {"agree": 0, "disagree": 0, "too_close_to_tell": 3}, "mean_difference": 0.0167, "mean_absolute_difference_as_percent_of_the_mean_size": 5.6, "mean_absolute_difference_in_changes_between_members_as_percent_of_their_mean_size": null}, "PBEsol against r²SCAN": {"on_each_member's_sign": {"agree": 3, "disagree": 0}, "on_each_pair's_order": {"agree": 0, "disagree": 0, "too_close_to_tell": 3}, "mean_difference": 0.0233, "mean_absolute_difference_as_percent_of_the_mean_size": 12.2, "mean_absolute_difference_in_changes_between_members_as_percent_of_their_mean_size": null}}}]}